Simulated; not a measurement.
{"formula": "CuNiSbS3", "space_group": "P2_12_12_1", "property": "point defect", "of": {"defect": "Sb vacancy"}, "method": {"name": "r²SCAN supercell at one k-point, searched from several starting structures in PBEsol, corrected for its size, and set against HSE06's band edges", "program": "VASP 6.6.1, with our DFT code for the band edges and the permittivity, and pydefect 0.10.1 for the correction", "known_error": "This sort of defect wasn't checked systematically, but donors' levels deeper than 0.1 eV were 0.4 eV from measured ones on average, and anion vacancies' 0.6 eV; formation energies were 0.5 eV off for Schottky and Frenkel pairs, nearly all in halides, and a like calculation of neutral oxygen vacancies was 0.8 eV off."}, "notes": ["Charges from +1 to −3 were calculated, in a supercell of 96 atoms whose images lie 12.3 Å apart. There, at one mean-value k-point, away from Γ, VASP relaxed 31 defect structures with PBEsol, and then, with r²SCAN, the best at each charge that the defect held. A relaxation stops, often at its first step in the second functional, once it is predicted to gain under 4 meV more in the first or 8 meV in the second, and that gain is counted. One that runs out of steps may have up to 50 meV left. The size correction (after Kumagai and Oba) uses a static permittivity of 22 to 29 by axis, from our DFT code's perturbation theory with r²SCAN. That functional gives this crystal a direct gap of only 0.50 eV, so the permittivity is a rough one, from a coarse k-mesh that avoids the points of high symmetry.", "The remaining notes are on the crystal's structure and ground state.", "r²SCAN puts Cu's and Ag's filled d levels too high, so such a compound's gap is typically 0.6 to 1.1 eV too narrow, and can close."], "caution": "Some of these results are doubtful; see the notes after them.", "values": {"host_band_gap_eV": 1.42, "stable_charges": [1, -1, -2, -3], "transition_levels": [{"charges": "+1/-1", "above_valence_band_eV": 0.38, "below_conduction_band_eV": 1.04}, {"charges": "-1/-2", "above_valence_band_eV": 0.68, "below_conduction_band_eV": 0.74}, {"charges": "-2/-3", "above_valence_band_eV": 1.11, "below_conduction_band_eV": 0.31}], "formation_energy_with_fermi_level_at_valence_band_top_eV": {"+1": 1.86, "0": 2.56, "-1": 2.63, "-2": 3.31, "-3": 4.42}, "formation_energy_with_fermi_level_in_mid_gap_eV": 1.89, "growth_for_these_energies": {"favours_the_defect": "most", "chemical_potentials_from_elements_at_0_K_eV": {"Sb": -0.2}, "in_equilibrium_with": ["solid Ni₃S₄ from the Materials Project", "solid Sb₂S₃ from the Materials Project", "solid Cu₉Sb₄S₁₂ (structure by analogy)"]}, "opposite_growth": {"chemical_potentials_from_elements_at_0_K_eV": {"Sb": -0.03}, "in_equilibrium_with": ["solid Sb₂S₃ from the Materials Project", "solid Cu₉Sb₄S₁₂ (structure by analogy)", "solid NiSbS from the Materials Project"], "adds_to_formation_energy_eV": 0.17}, "unpaired_electrons": {"+1": 0, "-1": 0, "-2": 1, "-3": 0}, "capture_of_a_carrier": {"charge_before": 1, "captures": "electron", "zero_phonon_line_eV": 0.72, "relaxation_energy_eV": 0.15, "mean_phonon_energy_meV": 24, "huang_rhys_factor": 6.3, "classical_barrier_to_nonradiative_capture_eV": 0.54, "emission_peak_if_radiative_eV": 0.57, "emission_width_at_300_K_eV": 0.22}}, "structure": {"cell": {"a": 4.907, "b": 7.44, "c": 12.326}, "sites": [["Cu", "4a", 0.0201, 0.1209, 0.4366], ["Ni", "4a", 0.0081, 0.6291, 0.7488], ["Sb", "4a", 0.0458, 0.1275, 0.1331], ["S", "4a", 0.2146, 0.1253, 0.9094], ["S", "4a", 0.223, 0.6296, 0.9075], ["S", "4a", 0.2191, 0.3768, 0.7045]], "relaxed_in": "r²SCAN", "starting_structure": "a calculated one from the Materials Project"}, "ground_state": {"method": "r²SCAN", "program": "our DFT code", "energy_above_hull_meV_per_atom": 0, "magnetic_order": "none"}, "notes_on_the_results": {"notes": ["Aligned by the mean electrostatic potential, HSE06's valence-band top lies 0.59 eV below r²SCAN's, and its conduction-band bottom 0.35 eV above r²SCAN's, whose gap is 0.48 eV with the supercell's settings. These values leave out spin–orbit coupling, which narrows the ground state's gap by 0.02 eV. Unless it is said below, a deep level stays put while those edges move, so its depth changes by that edge's shift.", "The level (+1/−1) takes more than one electron at once (negative U), and there the charge 0 lies 0.32 eV higher.", "At a charge of −3, its 4 nearest S (at first 2.51 to 2.88 Å away) move about 0.05 Å inwards. At a charge of −2, with one unpaired electron and 51% of the atoms' spin on two S and one Cu, its 4 nearest S (at first 2.51 to 2.88 Å away) move about 0.05 Å inwards. At a charge of −1, one S atom nearby moves 1.1 Å towards the site, and then has 1 S at 2.03 Å and 1 Ni at 2.16 Å. At a charge of +1, one S atom nearby moves 2.1 Å, into the empty site, and then has 2 S at 2.09 to 2.14 Å.", "At a charge of +1 the defect can capture an electron from the conduction-band bottom, which frees 0.72 eV. The atoms then move, by 2.5 amu^½ Å in mass-weighted distance, and give 0.15 eV to phonons, so the emission peaks at 0.57 eV. Of that relaxation, 0.02 eV is the correction for the cell's size, mostly for the ions' polarisation beyond it. The motion and its forces are only those within the cell. By the forces that set off that motion, the phonons' mean energy is 24 meV, and so the Huang–Rhys factor is 6.3. That makes the band 0.14 eV wide at half its height in the cold, and 0.22 eV at 300 K. The two states' parabolas cross 0.54 eV up, which is the classical barrier to capture without light. Any error in HSE06's gap passes into these energies. This capture is at the level (+1/0), 0.70 eV above the valence-band top and 0.72 eV below the conduction-band bottom. That isn't among the levels above, since the state at a charge of 0 misses being stable by 0.32 eV where it comes nearest. In that state, with one unpaired electron and 71% of the atoms' spin on one Ni, one S atom nearby moves 2.2 Å, into the empty site, and then has 2 S at 2.12 Å. Stiff modes rule the phonons' mean energy, so the Huang–Rhys factor is a lower bound. In our tests in GaN, this method's emission peaks were 0.15 to 0.9 eV too low.", "At a charge of −1 or above, the vacancy's holes can bond the anions around it in many ways. So further starting structures brought those anions together, or moved one towards the empty site. The most promising new structures, if any, were also relaxed in r²SCAN, and count where it finds them clearly lower. A still lower one isn't ruled out. Not every starting structure settled in the search for a distortion that traps a hole at a charge of −3, so a lower state at a charge of −2 may have been missed.", "The level (+1/−1) lies inside r²SCAN's own valence band, and would leave the gap if it moved with that edge to HSE06's. The level (−2/−3) lies inside r²SCAN's own conduction band, and would leave the gap if it moved with that edge to HSE06's. The depth of the level (−2/−3) is nearly all the valence-band top's move to HSE06's and the size correction, so it may in truth be shallow. Only the nearest neighbours are listed, so longer bonds may be left out."]}, "run_times": {"this_property": ["Our DFT code, r²SCAN single point (24 atoms, 24 k-points): 29 s on 4 vCPUs (AMD EPYC).", "Our DFT code, HSE06 single point with band energies (24 atoms, 54 k-points, bands at 5 k-points): 7.3 min on 32 vCPUs (AMD EPYC).", "Our DFT code, r²SCAN single point with band energies (24 atoms, 48 k-points, bands at 4 k-points): 46 s on 4 vCPUs (AMD EPYC).", "Our DFT code, r²SCAN DFPT permittivity and Born charges with their ground state (24 atoms, 30 k-points): 20 min on 16 vCPUs (AMD EPYC).", "Our DFT code, r²SCAN DFPT Γ-point phonons with their ground state (24 atoms, 30 k-points): 3.2 h on 16 vCPUs (AMD EPYC).", "pydefect, finite-size charge corrections, 35 runs: 2 to 4 s each on 4 vCPUs, summing to 88 s.", "Its runs, timed or not, include those on the perfect crystal, and any on an element, but not those behind its hull of competing phases."]}}